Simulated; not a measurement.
{"formula": "C4H14Na2O9S4", "space_group": "Pc", "property": "spin–orbit splittings at the band edges", "method": {"name": "r²SCAN with spin–orbit coupling", "program": "dft", "known_error": "In our tests on 11 semiconductors with no atom heavier than tellurium, r²SCAN's split-off energies were typically 5% under the measured ones (in Carrier and Wei, arXiv:cond-mat/0403409), while its gaps are usually too narrow, and its spin splittings have had only one test against measurement (Sakano et al., arXiv:1205.3005)."}, "notes": ["The bands, and so the gap, were made self-consistent with spin–orbit coupling, with no atom moved.", "Coordinates of k are in the reciprocal axes of the conventional cell.", "The remaining notes are on the crystal's structure and ground state.", "The gap in r²SCAN+rVV10 is typically 20 to 30% too narrow, by our tests."], "structure": {"cell": {"a": 11.183, "b": 10.583, "c": 5.689, "beta": 95.68}, "sites": [["Na", "2a", 0, 0.0927, 0], ["Na", "2a", 0.0301, 0.4079, 0.2372], ["H", "2a", 0.1666, 0.0958, 0.423], ["H", "2a", 0.1986, 0.0288, 0.7977], ["H", "2a", 0.2842, 0.2978, 0.2698], ["H", "2a", 0.2988, 0.4725, 0.9675], ["H", "2a", 0.3899, 0.3715, 0.8086], ["H", "2a", 0.4302, 0.3583, 0.2588], ["H", "2a", 0.5759, 0.4779, 0.7419], ["H", "2a", 0.644, 0.3924, 0.5825], ["H", "2a", 0.6354, 0.1191, 0.4075], ["H", "2a", 0.6497, 0.3116, 0.1391], ["H", "2a", 0.7312, 0.0359, 0.2295], ["H", "2a", 0.7359, 0.2204, 0.959], ["H", "2a", 0.8304, 0.5265, 0.9382], ["H", "2a", 0.8595, 0.4015, 0.8101], ["C", "2a", 0.3199, 0.3743, 0.9297], ["C", "2a", 0.3581, 0.3058, 0.1586], ["C", "2a", 0.667, 0.2153, 0.0823], ["C", "2a", 0.7058, 0.1292, 0.2885], ["O", "2a", 0.104, 0.2812, 0.9448], ["O", "2a", 0.1416, 0.4136, 0.6092], ["O", "2a", 0.135, 0.0323, 0.3095], ["O", "2a", 0.2246, 0.2009, 0.6423], ["O", "2a", 0.5863, 0.4612, 0.5771], ["O", "2a", 0.7923, 0.3056, 0.5726], ["O", "2a", 0.8766, 0.0937, 0.6319], ["O", "2a", 0.8917, 0.463, 0.9264], ["O", "2a", 0.9231, 0.2195, 0.2937], ["S", "2a", 0.1875, 0.3119, 0.77], ["S", "2a", 0.4076, 0.1425, 0.1304], ["S", "2a", 0.5351, 0.1565, 0.901], ["S", "2a", 0.8346, 0.1906, 0.4586]], "relaxed_in": "r²SCAN+rVV10", "starting_structure": "a measured one from the Crystallography Open Database"}, "values": {"r²SCAN_gap_without_the_coupling_eV": 4.38, "r²SCAN_gap_with_the_coupling_eV": 4.37, "valence_top_at": "near k = (0.17, 0.5, 0.33)", "conduction_bottom_at": "near k = (0.08, 0.5, 0.42)", "valence_spin_splitting_meV": 3, "conduction_spin_splitting_meV": 3}, "ground_state": {"method": "r²SCAN+rVV10", "program": "dft", "energy_above_hull_meV_per_atom": 80, "magnetic_order": "none"}, "notes_on_the_results": {"notes": ["Without the coupling, neither edge is a threefold level that lies clear of the other bands, so no split-off energy is given.", "Spins at the valence edge: the band's two branches lie 2.8 meV apart. The edge lies 0.199 Å⁻¹ from the zone-boundary point k = (0, 0.5, 0.5), where time reversal makes them meet, and 37 meV higher than the band there. That is more than the splitting, so the edge has been moved by something else, and no linear coefficient describes it.", "Spins at the conduction edge: the band's two branches lie 2.7 meV apart. The edge lies 0.099 Å⁻¹ from the zone-boundary point k = (0, 0.5, 0.5), where time reversal makes them meet, and 8.1 meV lower than the band there. That is more than the splitting, so the edge has been moved by something else, and no linear coefficient describes it."]}, "run_times": {"this_property": ["r²SCAN single point, 2 runs (66 atoms): 14 s (16 k-points) and 45 s (72 k-points) on 16 vCPUs (AMD EPYC).", "r²SCAN single point with band energies, 3 runs (66 atoms, 16 k-points): from 21 s (bands at 10 k-points) to 49 s (bands at 69 k-points) on 16 vCPUs (AMD EPYC), summing to 1.7 min.", "r²SCAN+SOC single point with band energies (66 atoms, 16 k-points, with a search for the band edges over many further k-points): 3.8 min on 16 vCPUs (AMD EPYC).", "Together these used 1.7 vCPU-hours."]}}